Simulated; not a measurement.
{"series": "Adatoms on diamond(111), with one H on each top C atom", "what_changes": "the adatom", "about": "These values are gathered from the members' own records, and the series may have further members that aren't given here. A pair of members is compared in the methods that have both. The methods disagree on it if two put it in opposite orders, each by more than any stated margin, and it's otherwise too close to tell if one is within that margin. Signs are counted likewise. A percentage is null where the mean size is within the margin. Agreement between methods doesn't show that they're right.", "quantities": [{"quantity": "barrier for hopping, in the easiest direction, in eV"}, {"quantity": "adsorption energy, in eV", "methods_and_checks": ["Plane-wave PAW in the DFT code. Sites and paths were searched on a learned potential that was corrected to each member's first method, and were converged in every semilocal one, while any hybrid's values are single points. An adsorption energy is from the clean slab and the free atom, and is negative where the atom binds. Against 26 measured adsorption energies of metal atoms, nearly all on metals, r²SCAN+rVV10's median error is 26% (0.53 eV; always guessing the measured median gives 15%), and it binds too strongly in 21. That misses our mark of 10%."], "members": [{"member": "Na", "note": "Its own record lists a doubt. The search's lowest site opens no bond of the surface's caps. A separate start, with the atom inside one of the surface's bonds to H, ended with one C–H bond open, 2.09 eV higher in r²SCAN+rVV10. That is only a local minimum, and other such structures, which can be far lower, weren't sought.", "rev-vdW-DF2": -0.156, "PBEsol": -0.075}, {"member": "Mg", "note": "Its own record lists a doubt. The search's lowest site opens no bond of the surface's caps. A separate start, with the atom inside one of the surface's bonds to H, ended with one C–H bond open, 0.59 eV higher in r²SCAN+rVV10. That is only a local minimum, and other such structures, which can be far lower, weren't sought.", "rev-vdW-DF2": -0.145, "PBEsol": -0.077}, {"member": "Al", "note": "Its own record lists a doubt, and the adatom is only metastable on the surface. The search's lowest site opens no bond of the surface's caps. A separate start, with the atom inside one of the surface's bonds to H, ended with one C–H bond open, 0.30 eV lower in r²SCAN+rVV10. So any barriers are those of a metastable adatom, and the barrier to that reaction wasn't calculated. Any adsorption energy in this series is that of the opened structure.", "rev-vdW-DF2": -0.413, "PBEsol": -0.514}, {"member": "Si", "note": "Its own record lists a doubt, and the adatom is only metastable on the surface. The search's lowest site opens no bond of the surface's caps. A separate start, with the atom inside one of the surface's bonds to H, ended with one C–H bond open, 0.88 eV lower in r²SCAN+rVV10. So any barriers are those of a metastable adatom, and the barrier to that reaction wasn't calculated. Any adsorption energy in this series is that of the opened structure.", "rev-vdW-DF2": -1.496, "PBEsol": -1.622}, {"member": "Ti", "note": "Its own record lists a doubt, and the adatom is only metastable on the surface. The search's lowest site opens no bond of the surface's caps. A separate start, with the atom inside one of the surface's bonds to H, ended with one C–H bond open, 0.51 eV lower in r²SCAN+rVV10. So any barriers are those of a metastable adatom, and the barrier to that reaction wasn't calculated. Any adsorption energy in this series is that of the opened structure.", "rev-vdW-DF2": -1.023, "PBEsol": -1.055}, {"member": "Cr", "note": "Its own record lists a doubt. The search's lowest site opens no bond of the surface's caps. A separate start, with the atom inside one of the surface's bonds to H, ended with one C–H bond open, 0.35 eV higher in r²SCAN+rVV10. That is only a local minimum, and other such structures, which can be far lower, weren't sought.", "rev-vdW-DF2": -0.263, "PBEsol": -0.193}, {"member": "Mn", "note": "Its own record lists a doubt, and the adatom is only metastable on the surface. The search's lowest site opens no bond of the surface's caps. A separate start, with the atom inside one of the surface's bonds to H, ended with one C–H bond open, 0.06 eV lower in r²SCAN+rVV10. So any barriers are those of a metastable adatom (though in rev-vdW-DF2 the search's site stays the lower), and the barrier to that reaction wasn't calculated. Any adsorption energy in this series is that of the opened structure in r²SCAN+rVV10 and PBEsol, and otherwise the site's.", "rev-vdW-DF2": -0.158, "PBEsol": -0.283}, {"member": "Fe", "note": "Its own record lists a doubt, and the adatom is only metastable on the surface. The search's lowest site opens no bond of the surface's caps. A separate start, with the atom inside one of the surface's bonds to H, ended with one C–H bond open, 0.18 eV lower in r²SCAN+rVV10. So any barriers are those of a metastable adatom, and the barrier to that reaction wasn't calculated. Any adsorption energy in this series is that of the opened structure.", "rev-vdW-DF2": -0.311, "PBEsol": -0.526}, {"member": "Co", "note": "Its own record lists a doubt. Its lowest site has opened a bond of the surface's caps.", "rev-vdW-DF2": -0.701, "PBEsol": -1.077}, {"member": "Ni", "note": "Its own record lists a doubt. Its lowest site has opened a bond of the surface's caps.", "rev-vdW-DF2": -1.171, "PBEsol": -1.539}, {"member": "Cu", "note": "Its own record lists a doubt. The search's lowest site opens no bond of the surface's caps. A separate start, with the atom inside one of the surface's bonds to H, ended with one C–H bond open, 0.21 eV higher in r²SCAN+rVV10. That is only a local minimum, and other such structures, which can be far lower, weren't sought.", "rev-vdW-DF2": -0.341, "PBEsol": -0.424}, {"member": "Zn", "note": "Its own record lists a doubt. The search's lowest site opens no bond of the surface's caps. A separate start, with the atom inside one of the surface's bonds to H, ended with one C–H bond open, 0.44 eV higher in r²SCAN+rVV10. That is only a local minimum, and other such structures, which can be far lower, weren't sought.", "rev-vdW-DF2": -0.116, "PBEsol": -0.062}, {"member": "Ga", "note": "Its own record lists a doubt. The search's lowest site opens no bond of the surface's caps. A separate start, with the atom inside one of the surface's bonds to H, ended with one C–H bond open, 0.30 eV higher in r²SCAN+rVV10. That is only a local minimum, and other such structures, which can be far lower, weren't sought.", "rev-vdW-DF2": -0.271, "PBEsol": -0.237}, {"member": "Ge", "note": "Its own record lists a doubt, and the adatom is only metastable on the surface. The search's lowest site opens no bond of the surface's caps. A separate start, with the atom inside one of the surface's bonds to H, ended with one C–H bond open, 0.41 eV lower in r²SCAN+rVV10. So any barriers are those of a metastable adatom, and the barrier to that reaction wasn't calculated. Any adsorption energy in this series is that of the opened structure.", "rev-vdW-DF2": -0.972, "PBEsol": -1.098}, {"member": "Y", "note": "Its own record lists a doubt, and the adatom is only metastable on the surface. The search's lowest site opens no bond of the surface's caps. A separate start, with the atom inside one of the surface's bonds to H, ended with one C–H bond open, 0.75 eV lower in r²SCAN+rVV10. So any barriers are those of a metastable adatom, and the barrier to that reaction wasn't calculated. Any adsorption energy in this series is that of the opened structure.", "rev-vdW-DF2": -0.987, "PBEsol": -0.991}, {"member": "Zr", "note": "Its own record lists a doubt, and the adatom is only metastable on the surface. The search's lowest site opens no bond of the surface's caps. A separate start, with the atom inside one of the surface's bonds to H, ended with one C–H bond open, 0.89 eV lower in r²SCAN+rVV10. So any barriers are those of a metastable adatom, and the barrier to that reaction wasn't calculated. Any adsorption energy in this series is that of the opened structure.", "rev-vdW-DF2": -1.451, "PBEsol": -1.494}, {"member": "Nb", "note": "Its own record lists a doubt, and the adatom is only metastable on the surface. Its lowest site has opened a bond of the surface's caps.", "rev-vdW-DF2": -1.24, "PBEsol": -1.302}, {"member": "Mo", "note": "Its own record lists a doubt, and the adatom is only metastable on the surface. Its lowest site has opened a bond of the surface's caps.", "rev-vdW-DF2": -0.618, "PBEsol": -0.622}, {"member": "Ru", "note": "Its own record lists a doubt. Its lowest site has opened a bond of the surface's caps.", "rev-vdW-DF2": -1.248, "PBEsol": -1.582}, {"member": "Rh", "note": "Its own record lists a doubt. Its lowest site has opened a bond of the surface's caps.", "rev-vdW-DF2": -1.761, "PBEsol": -2.097}, {"member": "Pd", "note": "Its own record lists a doubt. The search's lowest site opens no bond of the surface's caps. A separate start, with the atom inside one of the surface's bonds to H, ended with one C–H bond open, 0.01 eV higher in r²SCAN+rVV10. That is only a local minimum, and other such structures, which can be far lower, weren't sought.", "rev-vdW-DF2": -0.95, "PBEsol": -1.137}, {"member": "Ag", "note": "Its own record lists a doubt. The search's lowest site opens no bond of the surface's caps. A separate start, with the atom inside one of the surface's bonds to H, ended with one C–H bond open, 1.08 eV higher in r²SCAN+rVV10. That is only a local minimum, and other such structures, which can be far lower, weren't sought.", "rev-vdW-DF2": -0.292, "PBEsol": -0.286}, {"member": "In", "note": "Its own record lists a doubt. The search's lowest site opens no bond of the surface's caps. A separate start, with the atom inside one of the surface's bonds to H, ended with one C–H bond open, 0.83 eV higher in r²SCAN+rVV10. That is only a local minimum, and other such structures, which can be far lower, weren't sought.", "rev-vdW-DF2": -0.285, "PBEsol": -0.215}, {"member": "Sn", "note": "Its own record lists a doubt. The search's lowest site opens no bond of the surface's caps. A separate start, with the atom inside one of the surface's bonds to H, ended with one C–H bond open, 0.08 eV higher in r²SCAN+rVV10. In PBEsol it's over 0.05 eV lower. That is only a local minimum, and other such structures, which can be far lower, weren't sought. Any adsorption energy in this series is that of the opened structure in PBEsol, and otherwise the site's.", "rev-vdW-DF2": -0.442, "PBEsol": -0.543}, {"member": "Sb", "note": "Its own record lists a doubt. The search's lowest site opens no bond of the surface's caps. A separate start, with the atom inside one of the surface's bonds to H, ended with one C–H bond open, 0.02 eV lower in r²SCAN+rVV10. In rev-vdW-DF2 and PBEsol it's over 0.05 eV lower. That is only a local minimum, and other such structures, which can be far lower, weren't sought. Any adsorption energy in this series is that of the opened structure in rev-vdW-DF2 and PBEsol, and otherwise the site's.", "rev-vdW-DF2": -0.349, "PBEsol": -0.404}, {"member": "Hf", "note": "Its own record lists a doubt, and the adatom is only metastable on the surface. The search's lowest site opens no bond of the surface's caps. A separate start, with the atom inside one of the surface's bonds to H, ended with one C–H bond open, 1.19 eV lower in r²SCAN+rVV10. So any barriers are those of a metastable adatom, and the barrier to that reaction wasn't calculated. Any adsorption energy in this series is that of the opened structure.", "rev-vdW-DF2": -1.311, "PBEsol": -1.457}, {"member": "Ta", "note": "Its own record lists a doubt, and the adatom is only metastable on the surface. The search's lowest site opens no bond of the surface's caps. A separate start, with the atom inside one of the surface's bonds to H, ended with one C–H bond open, 1.37 eV lower in r²SCAN+rVV10. So any barriers are those of a metastable adatom, and the barrier to that reaction wasn't calculated. Any adsorption energy in this series is that of the opened structure.", "rev-vdW-DF2": -1.461, "PBEsol": -1.808}, {"member": "W", "note": "Its own record lists a doubt, and the adatom is only metastable on the surface. The search's lowest site opens no bond of the surface's caps. A separate start, with the atom inside one of the surface's bonds to H, ended with one C–H bond open, 0.85 eV lower in r²SCAN+rVV10. So any barriers are those of a metastable adatom, and the barrier to that reaction wasn't calculated. Any adsorption energy in this series is that of the opened structure.", "rev-vdW-DF2": -1.418, "PBEsol": -1.434}, {"member": "Re", "note": "Its own record lists a doubt, and the adatom is only metastable on the surface. Its lowest site has opened a bond of the surface's caps.", "rev-vdW-DF2": -0.586, "PBEsol": -0.87}, {"member": "Os", "note": "Its own record lists a doubt, and the adatom is only metastable on the surface. A rearranged structure has an adsorption energy of -2.04 eV in r²SCAN+rVV10. Its lowest site has opened a bond of the surface's caps.", "rev-vdW-DF2": -1.594, "PBEsol": -1.985}, {"member": "Ir", "note": "Its own record lists a doubt. Its lowest site has opened a bond of the surface's caps.", "rev-vdW-DF2": -2.437, "PBEsol": -2.828}, {"member": "Pt", "note": "Its own record lists a doubt. Its lowest site has opened a bond of the surface's caps.", "rev-vdW-DF2": -2.661, "PBEsol": -2.985}, {"member": "Au", "note": "Its own record lists a doubt. The search's lowest site opens no bond of the surface's caps. A separate start, with the atom inside one of the surface's bonds to H, ended with one C–H bond open, 0.25 eV higher in r²SCAN+rVV10. That is only a local minimum, and other such structures, which can be far lower, weren't sought.", "rev-vdW-DF2": -0.593, "PBEsol": -0.643}, {"member": "Pb", "note": "Its own record lists a doubt. The search's lowest site opens no bond of the surface's caps. A separate start, with the atom inside one of the surface's bonds to H, ended with one C–H bond open, 0.44 eV higher in r²SCAN+rVV10. That is only a local minimum, and other such structures, which can be far lower, weren't sought.", "rev-vdW-DF2": -0.427, "PBEsol": -0.367}, {"member": "Bi", "note": "Its own record lists a doubt. The search's lowest site opens no bond of the surface's caps. A separate start, with the atom inside one of the surface's bonds to H, ended with one C–H bond open, 0.43 eV higher in r²SCAN+rVV10. That is only a local minimum, and other such structures, which can be far lower, weren't sought.", "rev-vdW-DF2": -0.213, "PBEsol": -0.097}]}]}